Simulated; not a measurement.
{"formula": "Sm5V2O12", "space_group": "C2/m", "property": "effective masses", "method": {"name": "r²SCAN+U without spin–orbit coupling or phonons, as the bare bands' conductivity masses, averaged over each edge's carriers at 300 K", "program": "Our DFT code and BoltzTraP2 26.3.1"}, "notes": ["A carrier's mass is the harmonic mean over directions.", "The distance to the next band is the least at one k-point, among the states within 0.1 eV of the edge.", "Real 4f levels, which are left out, can lie within the gap, and then take the place of a band edge.", "The moments are held in their order, which a real crystal may have lost at 300 K. Another order, even of nearly the same energy, can halve or double a heavy mass.", "Values are capped at 50 mₑ. A heavier mass is only rough, and the interpolation's noise can make it far too light.", "These masses can depend strongly on the U, and with the same U two codes differed by a quarter in one of our tests. Real carriers in such a crystal may hop as small polarons, which are left out.", "The remaining notes are on the crystal's structure and ground state.", "Sm is calculated as trivalent, with its 4f electrons held in the core, so their moment and levels are left out. Its PAW file is pslibrary's, regenerated with an added f projector that was set by agreement with VASP.", "Sm's empty 4f level may really lie below the conduction band, and narrow the gap.", "r²SCAN+U can choose the wrong magnetic order, or give one to a crystal that really has none.", "A U can give moments to a compound with one d electron that really has none, as it does the metal SrVO₃, and VO₂, whose ions really pair."], "caution": "Some of these results are doubtful; see the notes after them.", "structure": {"cell": {"a": 12.394, "b": 5.831, "c": 7.465, "beta": 107.45}, "sites": [["Sm", "2a", 0, 0, 0], ["Sm", "4i", 0.3087, 0, 0.1436], ["Sm", "4i", 0.3102, 0, 0.6673], ["V", "4h", 0, 0.2311, 0.5], ["O", "4i", 0.0012, 0, 0.6798], ["O", "4i", 0.4997, 0, 0.6707], ["O", "8j", 0.1546, 0.2505, 0.0786], ["O", "8j", 0.1551, 0.2552, 0.5759]], "relaxed_in": "r²SCAN+U (U = 1 eV on V)", "starting_structure": "a calculated one from the Alexandria database"}, "values": {"electron_mass_mₑ": 2.9, "electron_masses_by_direction_mₑ": {"along b": 0.96, "along a": "over 50", "normal to the ab plane": "over 50"}, "electron_density_of_states_mass_mₑ": 7.3, "effective_density_of_conduction_states_at_300_K_per_cm3": 4.9e+20, "distance_to_the_next_conduction_band_of_its_spin_eV": 0.51, "hole_mass_mₑ": 11, "hole_masses_by_direction_mₑ": {"along b": 3.8, "at 2° from c": 50, "at 2° from the normal to the bc plane": "over 50"}, "hole_density_of_states_mass_mₑ": 9.9, "effective_density_of_valence_states_at_300_K_per_cm3": 7.9e+20, "distance_to_the_next_valence_band_of_its_spin_eV": 0.91}, "ground_state": {"method": "r²SCAN+U", "program": "our DFT code", "energy_above_hull_meV_per_atom": 20, "magnetic_order_without_4f_moments": "antiferromagnetic", "kind_of_order_is_decided_in_this_method": false}, "notes_on_the_results": {"notes": ["Electrons: 0.96 mₑ along b, 21000 along a and over 100000 normal to the ab plane, with a harmonic mean of 2.87. Their density-of-states mass, with all bands and valleys, is 7.29 mₑ. At the edge's own wavevector, the next band of its spin lies 0.57 eV higher. Among the states within 0.1 eV of the edge, that vertical distance falls to about 0.51 eV.", "Holes: 3.84 mₑ along b, 49.8 at 2° from c and 550 at 2° from the normal to the bc plane, with a harmonic mean of 10.6. Their density-of-states mass, with all bands and valleys, is 9.94 mₑ. At the edge's own wavevector, the next band of its spin lies 0.99 eV lower. Among the states within 0.1 eV of the edge, that vertical distance falls to about 0.91 eV.", "The gap of these bands, 0.80 eV, is well under HSE06's, 1.58, but HSE06 can overstate the gaps of such compounds, so either may be the nearer.", "The magnetic cell is twice as large as the crystal's primitive cell. That folds the bands, so the next band can be the same one, brought from another wavevector.", "The remaining notes are on the crystal's structure and ground state.", "The magnetic order is undecided, since the lowest states are too close to rank with confidence.", "The gap depends on the order: in r²SCAN+U and on the same k-points, another state, with a net moment of 1.0 μB per formula unit, has a gap that is 0.13 eV narrower."], "on_the_method": {"known_error": "We have no test on magnets or on bands as narrow as its holes', whose masses depend strongly on the functional and the U, and whose real carriers often hop as small polarons."}}, "run_times": {"this_property": ["Our DFT code, r²SCAN+U single point with band energies, 6 runs (38 atoms, 200 k-points, spin-polarised): from 2.0 min (bands at 1 k-point) to 6.4 min (bands at 217 k-points) on 16 vCPUs (Intel Xeon), summing to 25 min.", "BoltzTraP2, band interpolation and Boltzmann transport (38 atoms, 4 bands, 469 irreducible k-points): 3 s on 4 vCPUs (AMD EPYC).", "Together these used 6.8 vCPU-hours."]}}